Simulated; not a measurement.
{"formula": "CuAu3", "space_group": "I4/mmm", "property": "electric field gradients and quadrupole couplings", "method": {"name": "r²SCAN", "program": "dft", "known_error": "These runs use's own PAW data, which differ from the ground state's."}, "notes": ["The gradients are for atoms at rest. Vzz is the tensor's principal value of largest size. A coupling is the size of eQVzz/h, for the isotope's tabulated quadrupole moment Q (Stone, IAEA, INDC(NDS)-0833, 2021). A site's number counts its element's sites in the structure's order.", "Spin–orbit coupling is left out, which can move the gradients at and beside Au. In our tests it moved some heavy elements' by next to nothing, and Bi's in Bi₂Se₃ by over half."], "caution": "Some of these results are doubtful; see the notes after them.", "structure": {"cell": {"a": 3.994, "c": 8.1}, "sites": [["Cu", "2a", 0, 0, 0], ["Au", "2b", 0, 0, 0.5], ["Au", "4d", 0, 0.5, 0.25]], "relaxed_in": "r²SCAN", "starting_structure": "a calculated one from the Alexandria database"}, "values": {"sites": {"Cu": {"Vzz_1e21_V_per_m2": -0.1, "asymmetry": 0.0, "isotope": "63Cu", "quadrupole_coupling_size_MHz": 0.508, "highest_NQR_line_MHz": 0.254}, "Au1": {"Vzz_1e21_V_per_m2": -6.9, "asymmetry": 0.0, "Vzz_axis": "along c", "isotope": "197Au", "quadrupole_coupling_size_MHz": 91.3, "highest_NQR_line_MHz": 45.7}, "Au2": {"Vzz_1e21_V_per_m2": 3.87, "asymmetry": 0.0, "Vzz_axis": "along c", "isotope": "197Au", "quadrupole_coupling_size_MHz": 51.2, "highest_NQR_line_MHz": 25.6}}}, "ground_state": {"method": "r²SCAN", "program": "dft", "energy_above_hull_meV_per_atom": 17, "magnetic_order": "none"}, "notes_on_the_results": {"notes": ["At Au2, a coarser mesh of k-points changes the gradient by 6%.", "By Löwdin's projections in the DFT code, Au1's d orbitals hold 9.78 electrons, and dxy + dx²−y² − (dxz + dyz)/2 − dz² is +0.01, with z along the axis of Vzz; Au2's d orbitals hold 9.76 electrons, and dxy + dx²−y² − (dxz + dyz)/2 − dz² is −0.01, with z along the axis of Vzz. These counts move charge from anions to cations, so they compare only between sites with like neighbours, and to about 0.03 electron. A positive imbalance makes Vzz more positive, but uneven p orbitals, which aren't counted, often outweigh it.", "The gradient at Au1 and Au2 is less sure than the known error says. Those of linear gold(I) were 11 to 38% too small, and those of square-planar gold(III) up to 1.9 mm/s off, most of all where the measured one is near zero.", "At Cu, a coarser mesh of k-points may change the gradient by up to a quarter, or by 0.04 × 10²¹ V/m² where it is small.", "The remaining notes are on the crystal's structure and ground state.", "Another structure of this formula, one from Alexandria in space group P4/mmm, lies 14 meV per atom below the crystal."]}, "run_times": {"this_property": ["r²SCAN single point with electric field gradients (4 atoms, 16,000 k-points): 2.7 min on 4 vCPUs (Intel Xeon).", "r²SCAN single point with electric field gradients on a coarser k-mesh as a check (4 atoms, 6,615 k-points): 29 s on 4 vCPUs (Intel Xeon).", "r²SCAN single point (4 atoms, 3,456 k-points): 44 s on 4 vCPUs (Intel Xeon).", "Together these used 16 vCPU-minutes."]}}